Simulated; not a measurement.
{"formula": "GaN", "crystal": "GaN", "space_group": "P6_3mc", "property": "how much a point defect lowers the lattice thermal conductivity", "of": {"defect": "Zn between the atoms", "charge": 2, "unpaired_electrons": 0, "masses_amu": {"Zn": 65.4}, "1e20_per_cm3_as_percent_of_the_atoms": 0.11}, "series": ["Defects between the atoms in GaN, at a charge of +2, as scatterers of heat", "Zn between the atoms in GaN, at each charge, as a scatterer of heat", "Zn between the atoms in different crystals, at a charge of +2, as a scatterer of heat"], "method": {"programs": "VASP 6.6.1 for the forces, phono3py 4.13 for three-phonon scattering and the Boltzmann equation, FourPhonon 1.3 for four-phonon scattering, and our own scripts for the sum over the three lowest branches, isotope scattering (by Tamura's formula), relaxations, force constants and T-matrix", "steps": ["The defect's spin and starting structure were taken from a separate search of ours in VASP, among several structures. By that search's energies in r²SCAN, set against HSE06's band edges, this is its stable charge for Fermi levels from 0 to 3.08 eV above the valence-band top, in a gap of 3.21 eV.", "It was relaxed in r²SCAN in supercells of 72 and 192 sites, and from r²SCAN's structure in HSE06 and in PBEsol in 72, each at that method's own lattice constants, in a uniform background charge. Since one k-point can distort a defect in the small supercell, r²SCAN relaxed it there with 3 symmetric ones, and the force that one alone then leaves was taken out of the other two methods' relaxations. Its distances and stretching constants are given for the large supercell in r²SCAN, and for the small one in the other two.", "In each of those, force constants were calculated for the guest and its first neighbours, and for any far-moved or spin-bearing atoms and their neighbours, by moves of ±0.02 Å, with symmetry used for equivalent atoms. HSE06 and PBEsol take the change from the small supercell to the large one from r²SCAN. Further out, to about 9 Å, the change in the force constants comes from the defect's strain and the pure crystal's third-order constants.", "Each phonon's rate of scattering is the T-matrix's, which holds to all orders for one defect in an endless crystal (after Mingo and others, 2010). It's averaged over the defect's orientations, multiplied by the concentration, and added to the phonon's other rates. A rate that is given for a frequency is a weighted mean over the phonons within about 12% of it, each scaled to it as the fourth power (or within about 20% and as the square, for the pure crystal's). So near a sharp resonance it can be far from the rate at that very frequency. Mass and bonds interfere, so their separate parts don't add up to the whole. A resonance here is a frequency at which one scattering channel's phase shift rises through an odd multiple of π/2, where that channel scatters as strongly as it can. It may be sharp or very broad, and is counted only if the shift goes on by at least 0.1π before it falls back. The shifts are found with the crystal's spectrum smoothed over about 0.2% of its highest frequency, so a resonance that needs a sharper feature of that spectrum, such as a flat band's edge, isn't counted. In 200 tests on coarser grids of frequencies and wavevectors, 96% gave the same result within 3%. In the others the lowest resonance moved by up to 60%, or was found on only one grid.", "The pure crystal was relaxed in each method, at 0 K and with no thermal expansion. HSE06's was relaxed in r²SCAN with the hybrid's change in the forces and stress added, as found in a supercell of 72 atoms.", "Its harmonic force constants come from moving each atom by ±0.02 Å, in r²SCAN in a supercell of 192 atoms. HSE06's and PBEsol's are those, plus the method's own difference from r²SCAN in 72 atoms. Each supercell has one k-point, away from Γ, and a cutoff of 420 eV. The dipoles' long-range part has VASP's Born charges in PBEsol, and the electronic permittivity in r²SCAN from our DFT code. It's multiplied by 1.05 in HSE06 and 0.91 in PBEsol, as fitted to their distant force constants.", "Its third- and fourth-order constants were fitted to the forces in small, randomly shaken supercells, in r²SCAN and in PBEsol. HSE06 has no fit of its own. It takes r²SCAN's, with the third order multiplied by 0.99, the ratio of the two methods' cubic forces in one shaken supercell.", "The conductivity is the lattice's alone, with three-phonon, four-phonon and natural isotope scattering, and is a mean over directions unless one is named. Relaxation times were summed over a mesh of 10,935 wavevectors, except in the three lowest branches, which our own script summed over 6,000 distinct ones that crowd towards Γ. There the three- and four-phonon rates are interpolated, with the three-phonon ones near Γ calculated on meshes two and four times as fine. For longer waves than were calculated, both are taken to fall as the square of the frequency. What the full solution of the Boltzmann equation adds to the relaxation times' result was taken from a mesh of 2,025 wavevectors, and the tunnelling between branches was added."], "known_error": "This method missed our pass mark against measurements at 300 K. For 11 impurities that give few free carriers, r²SCAN's added thermal resistivity is typically off by a factor of 1.6, either way, where the mark was 1.5. The worst three are off by 2.5 to 3, and the conductivity itself typically by 22%. Of 21 pairs of their samples that differ clearly, 15 are in the right order. A twelfth impurity gave no result. No interstitial is in that check. It's much worse for dopants that give free carriers. For five in Si, 3C-SiC and GaN, the measured added resistivity is typically four times r²SCAN's, and can be far more, probably because the carriers' own scattering is left out. So these values aren't those of a crystal with that many free carriers. The change in the force constants is cut off beyond the nearest atoms, in every method alike. Against r²SCAN's own forces for a frozen sound wave, on ten dopants, that put the bonds' part of the scattering off by about 10% in the middle of the acoustic band, and by a typical factor of 1.5 (2.7 at worst) at the lowest frequencies tested, either way. Against published calculations of 12 defects, r²SCAN's added resistivity is within 40% for nine. For three shallow dopants it's about two to four times smaller than theirs, which we haven't explained."}, "results": {"r²SCAN": {"mean_conductivity_at_300_K_without_free_carriers_W_per_m_K": {"pure": 236, "1e17 per cm³": 236, "1e18 per cm³": 230, "1e19 per cm³": 189, "1e20 per cm³": 95.8, "1e21 per cm³": 35.5}, "defects_per_cm3_that_lower_it_by": {"a tenth": 4e+18, "half": 5.7e+19}, "with_1e20_defects_per_cm3": {"fall_at_300_K_percent": 59, "added_thermal_resistivity_at_300_K_m_K_per_kW": 6.2, "conductivity_at_300_K_with_part_of_the_scattering_W_per_m_K": {"the change of the bonds alone, as if the guest had no mass": 107}, "other_conductivities_W_per_m_K": {"across c, at 300 K": {"pure": 234, "with_defects": 95.5}, "along c, at 300 K": {"pure": 241, "with_defects": 96.5}, "at 200 K": {"pure": 388, "with_defects": 137}, "at 400 K": {"pure": 169, "with_defects": 76.0}, "at 600 K": {"pure": 106, "with_defects": 55.7}, "with boundaries that limit free paths to 20 nm, at 300 K": {"pure": 21.3, "with_defects": 14.2}, "with boundaries that limit free paths to 100 nm, at 300 K": {"pure": 61.5, "with_defects": 28.0}, "with boundaries that limit free paths to 1000 nm, at 300 K": {"pure": 147, "with_defects": 51.1}}, "below_which_half_of_the_heat_is_carried_by_relaxation_times_at_300_K": {"frequency_THz": {"pure": 3.5}, "free_path_nm": {"pure": 350}}, "mean_scattering_rates_of_phonons_at_300_K_per_ns": {"1 THz": {"by_the_defects": 0.12, "by_their_bonds_alone": 0.066, "in_the_pure_crystal": 1.3}, "1.5 THz": {"by_the_defects": 0.76, "by_their_bonds_alone": 0.4, "in_the_pure_crystal": 2.2}, "2 THz": {"by_the_defects": 3.4, "by_their_bonds_alone": 1.6, "in_the_pure_crystal": 3.9}, "3 THz": {"by_the_defects": 96, "by_their_bonds_alone": 16, "in_the_pure_crystal": 12}, "4 THz": {"by_the_defects": 110, "by_their_bonds_alone": 120, "in_the_pure_crystal": 30}, "6 THz": {"by_the_defects": 110, "by_their_bonds_alone": 120, "in_the_pure_crystal": 27}}}, "lowest_resonance": {"frequency_THz": 3.1}, "the_guest's_neighbours": [{"to": "3 N", "distance_Å": 2.0, "stretching_constant_eV_per_Å2": 7.2}, {"to": "3 Ga", "distance_Å": 2.38, "stretching_constant_eV_per_Å2": 7.4}, {"to": "3 Ga", "distance_Å": 2.52, "stretching_constant_eV_per_Å2": 5.4}, {"to": "3 N", "distance_Å": 2.55, "stretching_constant_eV_per_Å2": -0.4}], "principal_stiffnesses_against_moving_that_atom_alone_eV_per_Å2": {"Zn": [9.8, 15.8, 15.8]}}, "HSE06": {"mean_conductivity_at_300_K_without_free_carriers_W_per_m_K": {"pure": 234, "1e17 per cm³": 234, "1e18 per cm³": 228, "1e19 per cm³": 189, "1e20 per cm³": 97.6, "1e21 per cm³": 36.7}, "defects_per_cm3_that_lower_it_by": {"a tenth": 4.1e+18, "half": 6.1e+19}, "with_1e20_defects_per_cm3": {"fall_at_300_K_percent": 58, "added_thermal_resistivity_at_300_K_m_K_per_kW": 6.0, "conductivity_at_300_K_with_part_of_the_scattering_W_per_m_K": {"the change of the bonds alone, as if the guest had no mass": 108}, "other_conductivities_W_per_m_K": {"across c, at 300 K": {"pure": 235, "with_defects": 98.1}, "along c, at 300 K": {"pure": 234, "with_defects": 96.4}, "at 200 K": {"pure": 390, "with_defects": 141}, "at 400 K": {"pure": 167, "with_defects": 77.0}, "at 600 K": {"pure": 104, "with_defects": 56.0}, "with boundaries that limit free paths to 20 nm, at 300 K": {"pure": 21.5, "with_defects": 14.2}, "with boundaries that limit free paths to 100 nm, at 300 K": {"pure": 60.9, "with_defects": 27.7}, "with boundaries that limit free paths to 1000 nm, at 300 K": {"pure": 144, "with_defects": 50.6}}, "below_which_half_of_the_heat_is_carried_by_relaxation_times_at_300_K": {"frequency_THz": {"pure": 3.4}, "free_path_nm": {"pure": 370}}, "mean_scattering_rates_of_phonons_at_300_K_per_ns": {"1 THz": {"by_the_defects": 0.12, "by_their_bonds_alone": 0.069, "in_the_pure_crystal": 1.2}, "1.5 THz": {"by_the_defects": 0.75, "by_their_bonds_alone": 0.41, "in_the_pure_crystal": 2.1}, "2 THz": {"by_the_defects": 3.4, "by_their_bonds_alone": 1.6, "in_the_pure_crystal": 3.9}, "3 THz": {"by_the_defects": 85, "by_their_bonds_alone": 17, "in_the_pure_crystal": 12}, "4 THz": {"by_the_defects": 110, "by_their_bonds_alone": 120, "in_the_pure_crystal": 30}, "6 THz": {"by_the_defects": 110, "by_their_bonds_alone": 120, "in_the_pure_crystal": 29}}}, "lowest_resonance": {"frequency_THz": 3.2}, "the_guest's_neighbours": [{"to": "3 N", "distance_Å": 2.0, "stretching_constant_eV_per_Å2": 7.3}, {"to": "3 Ga", "distance_Å": 2.37, "stretching_constant_eV_per_Å2": 7.9}, {"to": "3 Ga", "distance_Å": 2.51, "stretching_constant_eV_per_Å2": 5.7}, {"to": "3 N", "distance_Å": 2.54, "stretching_constant_eV_per_Å2": -0.5}], "principal_stiffnesses_against_moving_that_atom_alone_eV_per_Å2": {"Zn": [10.3, 16.4, 16.4]}}, "PBEsol": {"mean_conductivity_at_300_K_without_free_carriers_W_per_m_K": {"pure": 221, "1e17 per cm³": 220, "1e18 per cm³": 215, "1e19 per cm³": 177, "1e20 per cm³": 91.0, "1e21 per cm³": 34.0}, "defects_per_cm3_that_lower_it_by": {"a tenth": 4.1e+18, "half": 6e+19}, "with_1e20_defects_per_cm3": {"fall_at_300_K_percent": 59, "added_thermal_resistivity_at_300_K_m_K_per_kW": 6.5, "conductivity_at_300_K_with_part_of_the_scattering_W_per_m_K": {"the change of the bonds alone, as if the guest had no mass": 101}, "other_conductivities_W_per_m_K": {"across c, at 300 K": {"pure": 220, "with_defects": 91.0}, "along c, at 300 K": {"pure": 223, "with_defects": 91.1}, "at 200 K": {"pure": 367, "with_defects": 131}, "at 400 K": {"pure": 157, "with_defects": 72.0}, "at 600 K": {"pure": 97.0, "with_defects": 52.3}, "with boundaries that limit free paths to 20 nm, at 300 K": {"pure": 20.6, "with_defects": 13.7}, "with boundaries that limit free paths to 100 nm, at 300 K": {"pure": 58.6, "with_defects": 26.8}, "with boundaries that limit free paths to 1000 nm, at 300 K": {"pure": 138, "with_defects": 48.6}}, "below_which_half_of_the_heat_is_carried_by_relaxation_times_at_300_K": {"frequency_THz": {"pure": 3.4}, "free_path_nm": {"pure": 350}}, "mean_scattering_rates_of_phonons_at_300_K_per_ns": {"1 THz": {"by_the_defects": 0.13, "by_their_bonds_alone": 0.077, "in_the_pure_crystal": 1.3}, "1.5 THz": {"by_the_defects": 0.88, "by_their_bonds_alone": 0.47, "in_the_pure_crystal": 2.4}, "2 THz": {"by_the_defects": 4.2, "by_their_bonds_alone": 1.9, "in_the_pure_crystal": 4.1}, "3 THz": {"by_the_defects": 120, "by_their_bonds_alone": 22, "in_the_pure_crystal": 13}, "4 THz": {"by_the_defects": 100, "by_their_bonds_alone": 120, "in_the_pure_crystal": 33}, "6 THz": {"by_the_defects": 110, "by_their_bonds_alone": 120, "in_the_pure_crystal": 29}}}, "lowest_resonance": {"frequency_THz": 3.0}, "the_guest's_neighbours": [{"to": "3 N", "distance_Å": 1.99, "stretching_constant_eV_per_Å2": 7.0}, {"to": "3 Ga", "distance_Å": 2.37, "stretching_constant_eV_per_Å2": 7.5}, {"to": "3 Ga", "distance_Å": 2.51, "stretching_constant_eV_per_Å2": 5.5}, {"to": "3 N", "distance_Å": 2.55, "stretching_constant_eV_per_Å2": -0.3}], "principal_stiffnesses_against_moving_that_atom_alone_eV_per_Å2": {"Zn": [9.7, 15.4, 15.4]}}}, "agreement": "At 300 K, 1e20 of these defects per cm³ lower the mean conductivity by 59% in r²SCAN, 58% in HSE06 and 59% in PBEsol. So the methods agree closely on the added resistivity, whose largest value is 1.08 times the smallest. The lowest resonance is at 3.1 THz in r²SCAN, 3.2 THz in HSE06 and 3.0 THz in PBEsol.", "structure": {"host": {"cell_in_Å": {"r²SCAN": {"a": 3.189, "c": 5.193}, "HSE06": {"a": 3.184, "c": 5.18}, "PBEsol": {"a": 3.181, "c": 5.182}}, "sites_in_r²SCAN": [["Ga", "2b", 0.3333, 0.6667, 0.0], ["N", "2b", 0.3333, 0.6667, 0.3768]], "starting_structure": "a calculated one from the Materials Project"}, "the_guest's_place_in_r²SCAN_as_fractions_of_the_cell": [0.0, 0.0, 0.22], "nearby_atoms_in_r²SCAN_in_Å_from_the_guest_with_x_along_a_and_y_in_the_plane_of_a_and_b": [["Zn", 0.0, 0.0, 0.0], ["N", -1.58, -0.91, 0.81], ["N", 0.0, 1.83, 0.81], ["N", 1.58, -0.92, 0.81], ["Ga", -1.73, -1.0, -1.29], ["Ga", 0.0, 2.0, -1.29], ["Ga", 1.73, -1.0, -1.29], ["Ga", -1.71, 0.99, 1.57], ["Ga", 0.0, -1.97, 1.57], ["Ga", 1.71, 0.99, 1.57], ["N", -1.58, 0.92, -1.77], ["N", 0.0, -1.83, -1.77], ["N", 1.59, 0.92, -1.77]]}, "notes": {"on all the methods": ["These values are for this defect alone, spread at random, with no clusters or precipitates. The higher concentrations may be far more than the crystal can dissolve.", "A charged defect comes with free carriers or with other defects that balance its charge, and their own scattering is left out, as is any heat that carriers conduct. For a shallow dopant, the free carriers can scatter more than the dopant does.", "The charge's pull on the ions is included only within the supercell. In 16 tests in r²SCAN, carrying it on to 11 Å by Coulomb's law typically raised the added resistivity by about 10% (from −4 to +21%), so it's probably a little low here, unless other charges screen that pull. The rates at the lowest frequencies typically rose by half, and at most nearly threefold, while some others fell. In 56 more tests it moved the lowest resonance by over 10% in about a tenth, and at most by a factor of two.", "Spin–orbit coupling is left out.", "In r²SCAN, the added resistivity at 1e20 per cm³ changes by 1.8% without the finest mesh of wavevectors, by relaxation times.", "The pure crystal's own force constants and scattering rates were calculated once beforehand, in 599 core-hours, which the runs below leave out.", "VASP prints its BRMIX warning once in a charged cell's first, rough run, since that starts from neutral atoms' density. That one is harmless."]}, "run_times": ["r²SCAN relaxation in VASP, 3 runs (73 to 193 atoms): 499 to 3,382 s each on 32 vCPUs (AMD EPYC, Intel Xeon).", "r²SCAN relaxation in VASP (73 atoms): 757 s on 16 vCPUs (AMD EPYC).", "r²SCAN force constants in VASP, 2 runs (73 atoms): 551 to 2,477 s each on 16 vCPUs (AMD EPYC, Intel Xeon).", "the change in the force constants, and the supercell's stability, 4 runs: 1 to 2 s each on 4 vCPUs (AMD EPYC, Intel Xeon).", "r²SCAN force constants in VASP, 5 runs (193 atoms): 3,369 to 6,291 s each on 32 vCPUs (AMD EPYC, Intel Xeon).", "the T-matrix, and the Boltzmann equation in phono3py, 3 runs: 262 to 464 s each on 16 vCPUs (AMD EPYC, Intel Xeon).", "the scattering's phase shifts, for any resonances, 3 runs: 68 to 89 s each on 16 vCPUs (AMD EPYC).", "HSE06 relaxation in VASP (73 atoms): 714 s on 32 vCPUs (Intel Xeon).", "HSE06 force constants in VASP, 5 runs (73 atoms): 1,586 to 2,369 s each on 32 vCPUs (AMD EPYC, Intel Xeon).", "PBEsol relaxation in VASP (73 atoms): 218 s on 16 vCPUs (AMD EPYC).", "PBEsol force constants in VASP (73 atoms): 1,271 s on 16 vCPUs (Intel Xeon)."]}